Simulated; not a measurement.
{"formula": "MoSb2O6", "space_group": "P-1", "property": "relaxed structure and formation energy", "method": {"name": "r²SCAN", "program": "dft", "known_error": "On oxides and halides in our tests, it missed measured formation enthalpies by 0.07 eV per atom and volumes by 1% on average. Its competing phases and elements may have used any of our builds. Put on one zero, their energies agreed within 0.13 meV per atom in nine of ten, but about one magnetic run in fifty ended in another state."}, "notes": ["A learned potential took the relaxation's first steps, and DFT finished it. No distortion of lower symmetry was looked for, except any that an order of spins or orbitals brings, so the crystal may be unstable against one.", "The values with spin–orbit coupling rest on a further run, with no atom moved. All the others leave it out.", "The hull is built from a list of measured and predicted phases of these elements, in the same method. Most of those were relaxed by a learned potential and then loosely by DFT, which in a few left the potential's cell as it was.", "In our tests the cohesive energies of 22 transition metals missed by 0.4 eV per atom on average, and a compound carries its elements' errors in proportion.", "A label such as Mo1 counts that element's sites, in the structure's order.", "The formation energy is relative to bcc Mo, rhombohedral Sb and O₂ molecules.", "Our list of phases has no other structure of this formula, so none was compared.", "The gap in r²SCAN is typically 20 to 30% too narrow, by our tests."], "structure": {"cell": {"a": 7.534, "b": 7.561, "c": 10.18, "alpha": 70.37, "beta": 70.96, "gamma": 83.29}, "sites": [["Mo", "2i", 0.2229, 0.2765, 0.0152], ["Mo", "2i", 0.2725, 0.7799, -0.001], ["Sb", "2i", 0.0614, 0.1256, 0.6752], ["Sb", "2i", 0.1314, 0.5622, 0.6706], ["Sb", "2i", 0.3806, 0.9202, 0.3349], ["Sb", "2i", 0.4228, 0.3717, 0.3332], ["O", "2i", 0.0219, 0.7345, 0.9405], ["O", "2i", 0.0841, 0.728, 0.1856], ["O", "2i", 0.1278, 0.798, 0.4325], ["O", "2i", 0.1953, 0.3739, 0.5638], ["O", "2i", 0.2363, 0.0232, 0.9413], ["O", "2i", 0.2437, 0.0831, 0.183], ["O", "2i", 0.2568, 0.4689, 0.0643], ["O", "2i", 0.2724, 0.4, 0.8133], ["O", "2i", 0.3088, 0.1146, 0.4353], ["O", "2i", 0.3859, 0.6879, 0.5611], ["O", "2i", 0.3983, 0.7556, 0.8162], ["O", "2i", 0.469, 0.7628, 0.0596]], "relaxed_in": "r²SCAN", "before_relaxation": {"source": "a measured one from the Crystallography Open Database", "space_group": "P-1", "cell": {"a": 7.477, "b": 7.502, "c": 10.126, "alpha": 70.37, "beta": 70.89, "gamma": 83.25}, "sites": [["Mo", "2i", 0.2261, 0.2783, 0.0141], ["Mo", "2i", 0.2699, 0.7793, 0.001], ["Sb", "2i", 0.057, 0.1269, 0.6792], ["Sb", "2i", 0.129, 0.557, 0.6722], ["Sb", "2i", 0.382, 0.915, 0.3361], ["Sb", "2i", 0.414, 0.382, 0.3387], ["O", "2i", 0.0199, 0.7257, 0.9395], ["O", "2i", 0.083, 0.7306, 0.1814], ["O", "2i", 0.13, 0.794, 0.4296], ["O", "2i", 0.1992, 0.3715, 0.5606], ["O", "2i", 0.229, 0.0242, 0.9455], ["O", "2i", 0.2447, 0.0738, 0.1856], ["O", "2i", 0.259, 0.4645, 0.0733], ["O", "2i", 0.2771, 0.3959, 0.816], ["O", "2i", 0.306, 0.113, 0.4335], ["O", "2i", 0.387, 0.689, 0.5585], ["O", "2i", 0.406, 0.762, 0.8098], ["O", "2i", 0.4624, 0.7641, 0.0605]]}}, "values": {"formation_energy_eV_per_atom": -1.727, "energy_above_hull_meV_per_atom": 0, "cohesive_energy_eV_per_atom": 4.81, "band_gap_eV": 1.75, "gap_is_direct": true, "least_direct_gap_eV": 1.75, "density_g_per_cm3": 5.6, "volume_Å3_per_atom": 14.34, "magnetic_order": "none", "formation_energy_with_spin_orbit_eV_per_atom": -1.718, "band_gap_with_spin_orbit_eV": 1.75, "least_direct_gap_with_spin_orbit_eV": 1.75, "dimensions_of_bonding": 3, "is_polar": false, "nearest_neighbours_Å": {"Mo–O": 1.75, "Sb–O": 1.99}, "neighbours": {"Mo1 and Mo2": "6 O (4 at 1.75 to 1.91 and 2 at 2.21 to 2.26 Å) [MoO₆ octahedron, uneven bonds, angles 77 to 104°]", "Sb1 and Sb2": "5 O (3 at 1.99 to 2.06 and 2 at 2.49 to 2.65 Å) [SbO₃ trigonal pyramid]", "Sb3 and Sb4": "5 O (3 at 1.99 to 2.11, 1 at 2.39 to 2.42 and 1 at 2.73 to 2.81 Å) [2 more O at 3.20 to 3.27 Å]", "O1, O5, O7 and O12": "2 Mo (1 at 1.75 to 1.76 and 1 at 2.21 to 2.26 Å) (140 to 149° apart)", "O2, O6, O8 and O11": "1 Mo at 1.85 to 1.91 Å and 2 Sb (1 at 2.05 to 2.11 and 1 at 2.59 to 2.81 Å)", "O3, O4 and O10": "3 Sb (2 at 1.99 to 2.03 and 1 at 2.39 to 2.49 Å, the nearest two 115 to 118° apart)", "O9": "3 Sb (1 at 1.99, 1 at 2.01 and 1 at 2.56 Å, the nearest two 120° apart)"}, "shortest_distances_of_other_pairs_Å": {"Sb–Sb": 3.39, "Mo–Sb": 3.68, "Mo–Mo": 3.74}, "lowest_mixture_of_other_formulas": [{"formula": "Mo10Sb2O31", "space_group": "Pma2", "share_of_atoms": 0.478, "formation_energy_eV_per_atom": -2.034, "structure_is_from": "the Materials Project"}, {"formula": "Sb2O3", "space_group": "Fd-3m", "share_of_atoms": 0.389, "formation_energy_eV_per_atom": -1.406, "structure_is_from": "the Materials Project"}, {"formula": "SbO2", "space_group": "C2/c", "share_of_atoms": 0.133, "formation_energy_eV_per_atom": -1.499, "structure_is_from": "the Materials Project"}], "energy_above_that_mixture_meV_per_atom": -9}, "measured": ["Measured at an unlisted temperature: a = 7.477 Å, b = 7.502 Å, c = 10.126 Å, α = 70.37°, β = 70.89° and γ = 83.25° (Laarif et al., Zeitschrift für Kristallographie 167, 117, 1984; COD 9008315). The relaxed volume is 2.1% larger. In the measured cell, the relaxed fractional coordinates put every atom within 0.12 Å of its measured place.", "Measured: volume 14.05 Å³/atom (diffraction)."], "notes_on_the_results": {"notes": ["Through its 6 O, each Mo shares corners with 4 Mo (Mo–O–Mo 140 to 149°) and 4 Sb. Through its 5 O, each Sb shares edges with 3 Sb, and corners with 2 Mo and 2 Sb (Sb–O–Sb 131 to 134°).", "The strongest bonds, judged by their lengths, form a three-dimensional network, which would be layers without the Sb–O bonds of 2.39 Å or more.", "The relaxed crystal is itself among the listed phases, one from the Materials Project, and the Materials Project or the COD lists a sample in its space group.", "No moments survive from a start with parallel spins.", "The band gap is direct, at Γ. The conduction bands are as low at the zone-boundary point k = (0, 0, 0.5), to within 0.01 eV. Here k is in the reciprocal axes of the conventional cell."]}, "run_times": {"relaxation_and_ground_state": ["The learned potential PET-MAD, first guess at the structure, which DFT may not use (36 atoms): 14 s on 4 vCPUs (AMD EPYC).", "r²SCAN single point, 2 runs (36 atoms): 16 s (18 k-points, spin-polarised) and 24 s (84 k-points) on 16 vCPUs (AMD EPYC).", "r²SCAN single point (36 atoms, 12 k-points): 17 s on 4 vCPUs (AMD EPYC).", "r²SCAN relaxation (36 atoms, 18 k-points, 8 steps): 22 s on 16 vCPUs (AMD EPYC).", "r²SCAN single point with band energies, 3 runs (36 atoms, 18 k-points): from 15 s (bands at 17 k-points) to 34 s (bands at 107 k-points) on 16 vCPUs (AMD EPYC), summing to 65 s.", "r²SCAN+SOC single point with band energies (36 atoms, 12 k-points, bands at 15 k-points): 41 s on 16 vCPUs (AMD EPYC).", "Together these used 47 vCPU-minutes."]}}